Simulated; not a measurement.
{"formula": "RbCu2VS4", "space_group": "Ama2", "property": "point defect", "of": {"defect": "Dy on Cu's site", "site": ["Cu", "4b", 0.25, 0.396, 0.2464]}, "method": {"name": "r²SCAN supercell at one k-point, searched from several starting structures in PBEsol, corrected for its size, and set against HSE06's band edges, with the 4f electrons of Dy held in the core, as many as Dy³⁺ has", "program": "VASP 6.6.1, with our DFT code for the band edges and the permittivity, our DFT code for the search for higher spins, and pydefect 0.10.1 for the correction", "known_error": "This sort of defect wasn't checked systematically, but donors' levels deeper than 0.1 eV were 0.4 eV from measured ones on average, and anion vacancies' 0.6 eV; any level at which the 4f shell of Dy gains or loses an electron is missing, and so is any charge that needs one; formation energies were 0.5 eV off for Schottky and Frenkel pairs, nearly all in halides, and a like calculation of neutral oxygen vacancies was 0.8 eV off."}, "notes": ["Charges from +2 to 0 were calculated, in a supercell of 64 atoms whose images lie 12.1 Å apart. There, at one mean-value k-point, away from Γ, VASP relaxed twelve defect structures with PBEsol, and then, with r²SCAN, the best at each charge that the defect held. A relaxation stops, often at its first step in the second functional, once it is predicted to gain under 4 meV more in the first or 8 meV in the second, and that gain is counted. One that runs out of steps may have up to 50 meV left. The size correction (after Kumagai and Oba) uses a static permittivity of 7.5 to 8.7 by axis. Of two sites it is on the one that is lowest at a charge of +2, by 0.32 eV in PBEsol. Its other charges were started only there, and on another site its levels may differ.", "The remaining notes are on the crystal's structure and ground state.", "r²SCAN puts Cu's and Ag's filled d levels too high, so such a compound's gap is typically 0.6 to 1.1 eV too narrow, and can close."], "caution": "Some of these results are doubtful; see the notes after them.", "structure": {"cell": {"a": 7.404, "b": 18.397, "c": 5.391}, "sites": [["Rb", "4b", 0.25, 0.1826, 0], ["Cu", "4a", 0, 0, 0.2629], ["Cu", "4b", 0.25, 0.396, 0.2464], ["V", "4b", 0.25, 0.3934, 0.7468], ["S", "4b", 0.25, 0.2991, 0.5096], ["S", "4b", 0.25, 0.4927, 0.5137], ["S", "8c", 0.0095, 0.3942, 0.9814]], "relaxed_in": "r²SCAN", "starting_structure": "a measured one from the Crystallography Open Database"}, "values": {"host_band_gap_eV": 2.15, "stable_charges": [2, 1, 0], "further_charges_may_be_stable": true, "transition_levels": [{"charges": "+2/+1", "above_valence_band_eV": 0.58, "below_conduction_band_eV": 1.57}, {"charges": "+1/0", "above_valence_band_eV": 1.18, "below_conduction_band_eV": 0.97}], "formation_energy_with_fermi_level_at_valence_band_top_eV": {"+2": 0.6, "+1": 1.18, "0": 2.36}, "formation_energy_with_fermi_level_in_mid_gap_eV": 2.25, "growth_for_these_energies": {"favours_the_defect": "most", "chemical_potentials_from_elements_at_0_K_eV": {"Dy": -4.53, "Cu": 0.0}, "in_equilibrium_with": ["elemental Cu", "solid V₃S₄ from the Materials Project", "solid RbDyS₂ from the Materials Project", "solid RbDy₂CuS₄ (structure by analogy)"]}, "unpaired_electrons_outside_4f_shells": {"+2": 0, "+1": 1, "0": 2}, "capture_of_a_carrier": {"charge_before": 0, "captures": "hole", "zero_phonon_line_eV": 1.18, "relaxation_energy_eV": 0.31, "mean_phonon_energy_meV": 30, "huang_rhys_factor": null, "classical_barrier_to_nonradiative_capture_eV": null, "emission_peak_if_radiative_eV": 0.87, "emission_width_at_300_K_eV": 0.31}}, "ground_state": {"method": "r²SCAN", "program": "our DFT code", "energy_above_hull_meV_per_atom": 0, "magnetic_order": "none"}, "notes_on_the_results": {"notes": ["Aligned by the mean electrostatic potential, HSE06's valence-band top lies 0.53 eV below r²SCAN's, and its conduction-band bottom 0.34 eV above r²SCAN's, whose gap is 1.28 eV with the supercell's settings. Unless it is said below, a deep level stays put while those edges move, so its depth changes by that edge's shift.", "At a charge of +2, it has 6 S at 2.58 to 2.89 Å, 2 Cu at 3.06 Å and 1 V at 3.09 Å, where Cu had 4 S at 2.28 Å and 2 V at 2.70 Å (of which 1 V is now 3.39 Å away), and lies 1.4 Å off the site, and 2 S atoms have moved 0.7 to 0.8 Å off their sites. At a charge of +1, with one unpaired electron and 69% of the atoms' spin on one V, it has 6 S at 2.63 to 3.04 Å, 1 V at 3.04 Å and 2 Cu at 3.07 Å, where Cu had 4 S at 2.28 Å and 2 V at 2.70 Å (of which 1 V is now 3.37 Å away), and lies 1.3 Å off the site, and 2 S atoms have moved 0.7 to 0.8 Å off their sites. At a charge of 0, with two unpaired electrons and 78% of the atoms' spin on two V, it has 4 S at 2.61 to 2.66 Å, 1 V at 3.00 Å and 2 Cu at 3.17 Å, where Cu had 4 S at 2.28 Å and 2 V at 2.70 Å (of which 1 V is now 3.26 Å away), and lies 1.0 Å off the site, and 2 S atoms have moved 0.5 to 0.7 Å off their sites.", "Where a closed shell's last filled and first empty orbitals lay close in energy and were at least partly localised, our DFT code relaxed it in r²SCAN both without spin and as a triplet. For the charge of 0, where they lay 0.25 eV apart, the triplet was then relaxed in VASP too, and there it lies 0.47 eV lower than the closed shell, and so takes its place. No state with opposed spins and no net moment was sought.", "At a charge of 0 the defect can capture a hole from the valence-band top, which frees 1.18 eV. The atoms then move, and give 0.31 eV to phonons, so the emission peaks at 0.87 eV. Of that relaxation, 0.10 eV is the correction for the cell's size, mostly for the ions' polarisation beyond it. The motion and its forces are only those within the cell. By the forces that set off that motion, the phonons' mean energy is 30 meV. That makes the band 0.23 eV wide at half its height in the cold, and 0.31 eV at 300 K. The classical barrier to capture and the Huang–Rhys factor are too sensitive to the small forces that were left on the initial structure to be given. Any error in HSE06's gap passes into these energies. Stiff modes rule the phonons' mean energy, so a Huang–Rhys factor made from it would be a lower bound. This isn't the light of a transition within Dy's own d or f shells, which wasn't calculated. In our tests in GaN, this method's emission peaks were 0.15 to 0.9 eV too low.", "The 4f electrons of Dy are held in the core, so any band edge, level or trapping that they would bring is left out. No run was made at a negative charge, since the search stops where PBEsol shows no level of the defect's own for more electrons, so such a state isn't ruled out.", "The supercell's shape and volume were held, and the strain around this Dy reaches its images, so the formation energies may be too high or too low.", "Each charge's spin was chosen at a k-point that splits degenerate levels, and in PBEsol unless another came close there or a triplet was run as above, so a higher one may be the true one. Only the nearest neighbours are listed, so longer bonds may be left out."]}, "run_times": {"this_property": ["Our DFT code, r²SCAN single point (16 atoms, 36 k-points): 36 s on 4 vCPUs (Intel Xeon Platinum 8259CL).", "Our DFT code, HSE06 single point with band energies (16 atoms, 48 k-points, bands at 1 k-point): 4.1 min on 16 vCPUs (AMD EPYC).", "Our DFT code, r²SCAN single point with band energies (16 atoms, 48 k-points, bands at 4 k-points): 18 s on 4 vCPUs (AMD EPYC).", "Our DFT code, r²SCAN DFPT Γ-point phonons, permittivity and Born charges with their ground state (16 atoms, 72 k-points, further k-points of its own for the field's response): 4.0 min on 4 vCPUs (AMD EPYC 9R45).", "pydefect, finite-size charge corrections, 11 runs: 2 to 3 s each on 4 vCPUs (AMD EPYC), summing to 25 s.", "Our DFT code, r²SCAN relaxation of a supercell's atoms, to compare its spins, 2 runs (64 atoms, 1 k-point): 1.9 min (2 steps) and 7.9 min (spin-polarised, 4 steps) on 4 vCPUs (Intel Xeon).", "Its runs, timed or not, include those on the perfect crystal, and any on an element, but not those behind its hull of competing phases."]}}